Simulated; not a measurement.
{"formula": "La2Fe3Si5", "space_group": "Ibam", "property": "altermagnetism and spin splitting", "method": {"name": "r²SCAN", "program": "dft", "known_error": "Its classing of a given order agreed with a second analysis for all 137 antiferromagnets in our tests, so it is as sure as the calculated order and structure."}, "notes": ["The remaining notes are on the crystal's structure and ground state.", "r²SCAN puts the magnetic metals Cr, Fe and Co too low in energy beside many of their compounds, so one that has been made can seem unstable, most of all where that element is among its competing phases.", "r²SCAN can give a metal moments that are too large, or that the real one lacks, and can choose the wrong order."], "caution": "The crystal's structure or ground state is in some doubt; see the notes after the results.", "values": {"is_altermagnet": false, "largest_spin_moment_within_a_sphere_μB": 2.32, "best_other_order_less_best_altermagnet_meV_per_magnetic_atom": -115}, "structure": {"cell": {"a": 9.79, "b": 12.137, "c": 5.628}, "sites": [["La", "8j", 0.2338, 0.3682, 0], ["Fe", "4a", 0, 0, 0.25], ["Fe", "8j", 0.0939, 0.6392, 0], ["Si", "4b", 0.5, 0, 0.25], ["Si", "8g", 0, 0.2203, 0.25], ["Si", "8j", 0.1566, 0.1036, 0]], "relaxed_in": "r²SCAN", "starting_structure": "a guess, made by putting other elements into a known structure and scaling its cell"}, "ground_state": {"method": "r²SCAN", "program": "dft", "energy_above_hull_meV_per_atom": 51, "magnetic_order": "antiferromagnetic"}, "notes_on_the_results": {"notes": ["In the calculated order, spins are parallel out to 3.36 Å, and opposed in all of the Fe2–Fe2 pairs at 3.85 Å and in all at 4.40 Å. An element's sites are numbered as they come in the structure. The real crystal's pattern can be another.", "It isn't an altermagnet, since a translation takes one spin's atoms to the other's, which makes the two spins' bands the same at every k-point. Of the orders that were searched, the best altermagnet lies 115 meV per Fe higher. That compares the best order of each sort on the structure and k-points of the search's rougher runs, and so leaves out what each gains by relaxing.", "The remaining notes are on the crystal's structure and ground state.", "In its magnetic order, a distortion strains the crystal by up to 0.2% and shifts atoms by up to 0.03 Å, which is averaged out in the structure that is given."]}}